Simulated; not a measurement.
{"formula": "BaLu2O4", "space_group": "Pnma", "property": "point defect", "of": {"defect": "Cl on O's site", "site": ["O", "4c", 0.2908, 0.25, 0.8461]}, "method": {"name": "r²SCAN supercell at one k-point, searched from several starting structures in PBEsol, relaxed in VASP, given its energies by single points in our DFT code, corrected for its size, and set against HSE06's band edges, with VASP's changes of energy in a larger supercell of 168 atoms", "program": "VASP 6.6.1 for the supercells' structures, with our DFT code for their energies, our DFT code for the band edges and the permittivity, and pydefect 0.10.1 for the correction", "known_error": "Twenty donors' levels were 0.15 eV from measured ones on average, but the seven deeper than 0.1 eV were 0.4 off and the worst 1.4; formation energies were 0.5 eV off for Schottky and Frenkel pairs, nearly all in halides, and a like calculation of neutral oxygen vacancies was 0.8 eV off; those tests had no larger supercell. All those tests but the oxygen vacancies' had VASP's energies for the supercells, and not our DFT code's. The cells weren't relaxed again in our DFT code, which would usually change the energies only slightly."}, "notes": ["Only the nearest neighbours are listed, so longer bonds may be left out. An element's sites are numbered in the order in which the structure lists them. HSE06 often makes so wide a gap too narrow, by a few tenths of an eV or, in the widest, by over 2 eV, so levels may lie further from one edge or both than is given, and one just inside the true gap may be missed. The edges' error also passes into the formation energies of charged states, and of those with a shallow or localised carrier.", "The remaining notes are on the crystal's structure and ground state.", "The gap in r²SCAN is typically 20 to 30% too narrow, by our tests."], "caution": "Some of these results are doubtful; see the notes after them.", "values": {"host_band_gap_eV": 4.69, "stable_charges": [1, 0], "further_charges_may_be_stable": true, "transition_levels": [{"charges": "+1/0", "above_valence_band_eV": 4.67, "below_conduction_band_eV": 0.03, "kind": "shallow donor"}], "formation_energy_with_fermi_level_at_valence_band_top_eV": {"+1": -1.48, "0": 3.18}, "formation_energy_with_fermi_level_in_mid_gap_eV": 0.86, "growth_for_these_energies": {"favours_the_defect": "most", "chemical_potentials_from_elements_at_0_K_eV": {"Cl": -4.7, "O": -5.73}, "in_equilibrium_with": ["elemental Ba", "solid Lu₂O₃ from the Materials Project", "solid Ba₂LuO₃Cl (structure by analogy)"]}}, "structure": {"cell": {"a": 10.299, "b": 3.379, "c": 11.93}, "sites": [["Ba", "4c", 0.2463, 0.25, 0.1499], ["Lu", "4c", 0.0724, 0.25, 0.3897], ["Lu", "4c", 0.0782, 0.25, 0.8921], ["O", "4c", 0.07, 0.25, 0.5738], ["O", "4c", 0.2908, 0.25, 0.8461], ["O", "4c", 0.3866, 0.25, 0.5179], ["O", "4c", 0.4804, 0.25, 0.2825]], "relaxed_in": "r²SCAN", "starting_structure": "a calculated one from the Materials Project"}, "ground_state": {"method": "r²SCAN", "program": "our DFT code", "energy_above_hull_meV_per_atom": 0, "magnetic_order": "none"}, "notes_on_the_results": {"notes": ["Charges from +1 to −1 were calculated, in a supercell of 84 atoms whose images lie 10.1 Å apart. There, at one mean-value k-point, away from Γ, VASP relaxed 36 defect structures with PBEsol, and then, with r²SCAN, the best at each charge that the defect held. A relaxation stops, often at its first step in the second functional, once it is predicted to gain under 4 meV more in the first or 8 meV in the second, and that gain is counted. One that runs out of steps may have up to 50 meV left. The size correction (after Kumagai and Oba) uses a static permittivity of 16.3 to 18.8 by axis. Each of three sites of O had its own search through the charges. The numbers here are for the site O2, on which the defect costs least in r²SCAN, to within 0.05 eV, at a charge of +1. Of the four sites that O has, only three were calculated.", "Aligned by the mean electrostatic potential, HSE06's valence-band top lies 0.92 eV below r²SCAN's, and its conduction-band bottom 0.28 eV above r²SCAN's, whose gap is 3.50 eV with the supercell's settings. Unless it is said below, a deep level stays put while those edges move, so its depth changes by that edge's shift.", "The formation energies and levels are from single points in our DFT code with r²SCAN, at the same k-point, on the structures that VASP relaxed: the perfect cell's and the defect's at a charge of +1. The elements' energies are our DFT code's too, as the chemical potentials are. The structures, the spins, the orbitals that decide which states count, the band masses and the changes in the larger supercell are VASP's. So are r²SCAN's own gap and band edges above. Any other structure's energy is VASP's, plus the two codes' difference at the nearest of those charges.", "With r²SCAN, VASP also relaxed the states that are stable or nearly so in a larger supercell, of 168 atoms whose images lie 14.5 Å apart, and corrected them likewise. That changed their energies by −0.16 eV at +1. The results include those changes, while the structures and any other state's energy are the first cell's. Counting from the valence-band top, the first cell alone gave (+1/0) shallow, about 0.026 eV from the conduction-band bottom by a hydrogen-like model. A still larger cell might move the formation energy by up to as much again, either way.", "The level (+1/0) is shallow: no deeper state of its electron was found by a search that began in PBEsol, and a hydrogen-like model with a calculated band mass of 0.57 free-electron masses binds it by roughly 0.026 eV.", "At a charge of +1, it has 3 Lu at 2.53 to 2.58 Å and 2 Ba at 3.01 Å, where O had 3 Lu at 2.26 Å and 2 Ba at 2.91 Å.", "At a charge of −1 the extra electrons spread widely from each of the search's usual starting structures that settled in PBEsol, whose conduction band lies too low. So three distorted starting structures were relaxed again at a k-point where that band lies 1.00 eV higher. None gave a settled structure with those electrons localised in the gap. A DX centre isn't ruled out.", "The levels on the other sites are only for information, and are from r²SCAN's energies in the first supercell, counted from HSE06's valence-band top. On O3 it costs 0.15 eV more in mid-gap, and has (+1/0) shallow, about 0.026 eV from the conduction-band bottom by a hydrogen-like model. On O1 it costs 0.46 eV more in mid-gap, and has (+1/0) shallow, about 0.026 eV from the conduction-band bottom by a hydrogen-like model.", "Cl₂ and O₂ are taken as no richer than at 1000 K and 1 bar, and all else is at 0 K. With the Fermi level less than 1.48 eV above the valence-band top its energy is below zero, so it would form until it had pushed the Fermi level back.", "The remaining notes are on the crystal's structure and ground state.", "Learned potentials relaxed some other structures of this formula and put them higher, and DFT didn't calculate them, so one may still be lower."]}, "run_times": {"this_property": ["Our DFT code, r²SCAN single point, 3 runs: from 40 s (28 atoms, 24 k-points) to 50 s (84 atoms, 1 k-point, charged cell) on 4 vCPUs (Intel Xeon), summing to 2.2 min.", "Our DFT code, HSE06 single point with band energies (28 atoms, 12 k-points, bands at 3 k-points): 2.3 min on 16 vCPUs (AMD EPYC).", "Our DFT code, r²SCAN single point with band energies (28 atoms, 48 k-points, bands at 4 k-points): 24 s on 4 vCPUs (AMD EPYC 9R45).", "Our DFT code, r²SCAN DFPT Γ-point phonons, permittivity and Born charges with their ground state (28 atoms, 24 k-points, further k-points of its own for the field's response): 7 s on one H100 GPU.", "pydefect, finite-size charge corrections, 34 runs: 2 to 3 s each on 4 vCPUs, summing to 71 s.", "Its runs, timed or not, include those on the perfect crystal, and any on an element, but not those behind its hull of competing phases."]}}